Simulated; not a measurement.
{"material": "amorphous In₇₉W₁₃Si₈ oxide", "nominal_atomic_percent": {"In": 28.88, "O": 63.44, "Si": 2.93, "W": 4.75}, "how_its_cells_were_made": "The learned potential PET-MAD-S 1.6 cooled 6 melts of about 104 atoms (starting temperature 3000 to 3600 K) at 67 to 80 K/ps, with its pressure corrected to DFT's, to 45% of their starting temperature, and then to 300 K in a few ps. VASP, in r²SCAN+rVV10 without spin, then relaxed each glass's atoms and volume at 0 K. Springs kept the hot anions from pairing. So fast a quench leaves more disorder than a real glass has, and the composition may really crystallise or unmix.", "cell": "Number 6 of 6. One cell's values scatter about the glass's.", "atoms_in_the_cell": {"In": 30, "O": 66, "Si": 3, "W": 5}, "structure": {"method": "A learned potential's quench, last relaxed in r²SCAN+rVV10 by our DFT code.", "cubic_cell_side_angstrom": 11.019, "positions_angstrom": {"In": [[0.36, 0.85, 1.42], [0.5, 9.75, 9.39], [5.04, 2.25, 6.72], [1.67, 9.24, 3.04], [1.98, 10.37, 6.12], [7.74, 10.94, 6.72], [4.75, 10.15, 7.74], [5.93, 8.2, 2.22], [7.81, 5.49, 10.84], [2.36, 2.39, 4.17], [2.11, 4.4, 6.77], [3.62, 7.63, 5.47], [9.7, 7.29, 7.37], [2.22, 1.5, 9.3], [5.03, 10.84, 4.53], [9.24, 1.43, 9.73], [5.88, 1.6, 9.75], [7.75, 2.7, 4.71], [2.3, 3.53, 1.08], [5.19, 5.01, 4.99], [8.04, 4.15, 7.76], [5.94, 6.93, 8.39], [10.97, 1.75, 6.76], [2.14, 7.23, 8.36], [6.79, 0.17, 1.54], [3.91, 9.28, 10.68], [7.78, 5.66, 2.85], [5.64, 3.63, 1.71], [3.8, 6.0, 1.88], [7.18, 7.77, 5.6]], "O": [[3.14, 8.86, 7.15], [8.56, 5.41, 4.74], [5.86, 1.9, 0.72], [0.33, 0.61, 10.35], [7.9, 3.91, 1.28], [6.47, 3.82, 6.39], [1.1, 0.96, 5.13], [10.88, 5.61, 3.27], [7.61, 0.11, 10.43], [4.22, 4.48, 0.08], [3.82, 1.08, 3.1], [3.75, 3.93, 2.6], [2.14, 8.57, 9.98], [7.08, 9.15, 0.78], [6.2, 5.94, 1.37], [2.37, 6.35, 6.46], [0.1, 6.59, 10.53], [9.46, 3.33, 3.34], [1.18, 0.06, 7.91], [6.23, 5.07, 9.4], [3.9, 5.88, 8.82], [3.06, 1.66, 0.46], [3.88, 0.49, 6.19], [10.65, 4.41, 0.54], [0.86, 3.73, 5.1], [3.93, 6.32, 3.93], [7.66, 2.76, 9.3], [0.59, 7.91, 1.91], [0.98, 5.37, 8.49], [10.77, 10.51, 2.87], [1.55, 3.43, 10.16], [7.82, 6.48, 7.29], [10.67, 5.87, 6.11], [1.19, 2.43, 2.44], [5.37, 8.74, 9.24], [4.49, 3.13, 8.8], [8.84, 8.7, 3.29], [3.25, 9.41, 4.37], [6.28, 10.01, 3.19], [4.69, 10.61, 1.06], [10.42, 3.02, 8.83], [9.39, 0.74, 7.72], [2.16, 10.59, 1.56], [6.46, 4.05, 3.62], [6.44, 1.25, 5.33], [9.15, 6.4, 1.4], [9.23, 5.19, 9.27], [7.62, 7.39, 9.95], [7.73, 1.65, 2.7], [3.9, 0.18, 9.41], [0.52, 9.06, 4.89], [9.05, 8.7, 5.89], [0.28, 8.23, 8.02], [5.36, 6.75, 6.34], [9.37, 3.28, 6.08], [7.94, 9.45, 8.34], [9.71, 9.24, 10.49], [9.58, 1.85, 0.88], [6.12, 9.55, 6.12], [9.03, 0.16, 4.95], [3.73, 3.49, 5.55], [4.03, 7.98, 1.37], [6.12, 0.77, 7.89], [1.78, 5.58, 1.41], [1.79, 2.56, 7.52], [6.57, 7.07, 3.81]], "Si": [[4.62, 4.61, 9.53], [8.77, 2.7, 1.99], [3.5, 0.56, 1.57]], "W": [[0.0, 4.47, 9.74], [10.32, 4.77, 4.75], [9.83, 9.7, 4.29], [0.04, 6.34, 1.27], [7.98, 9.18, 10.11]]}}, "density": {"method": "The volume that VASP's r²SCAN+rVV10 gave after the learned potential's quench.", "known_error": "It was 4% from the measured density (root mean square) in 45 oxide glasses and dense films.", "g_per_cm3": 6.83}, "thermal_conductivity": {"method": "Calculated by the harmonic theory of Allen and Feldman, in r²SCAN+rVV10 without spin, by our plane-wave PAW DFT code. That relaxed the cell's atoms again at its volume, to 0.003 eV/Å, and found its force constants by perturbation theory, at 500 eV and Γ. They were interpolated to 4×4×4 wavevectors, with the long-ranged forces of the Born charges. A mode's diffusivity sums its couplings to the others by the heat flux, and we gave that sum's delta function a Gaussian's standard deviation of 1 meV, which is four spacings of the lower half of the modes. The modes have Bose–Einstein statistics, and the structure is frozen at every temperature. Anharmonicity, the long free paths of sound waves, any electrons' heat and a film's interfaces are left out.", "known_error": "It usually reads low, and it failed its check on films. For about 55 bulk oxide glasses at room temperature, it gave a median 0.8 of the measured value, and 0.65 to 1.1 for eight in ten. About a quarter of those were measured as diffusivities, which we multiplied by our own heat capacities. For 19 oxide and nitride films the median was 0.8 too, but that range was 0.5 to 1.6, and it predicted the changes between one laboratory's films no better than assuming none. In–Zn and In–Ga–Zn oxides read 0.45 to 0.75, and no oxide of Hf or Zr could be checked. Other temperatures are nearly unchecked, and the cold values can be much lower still, as Si₃N₄'s was at 100 K.", "at_300_k_w_per_m_k": 0.751, "along_x_y_and_z_at_300_k_w_per_m_k": [0.739, 0.729, 0.786], "by_temperature_w_per_m_k": {"100 K": 0.433, "150 K": 0.562, "200 K": 0.65, "250 K": 0.71, "300 K": 0.751, "400 K": 0.803, "500 K": 0.831, "600 K": 0.848}}, "dielectric_response": {"method": "Perturbation theory in r²SCAN+rVV10 by our DFT code, on a shifted 2×2×2 mesh, with the ions' part from the harmonic modes at Γ. One soft mode can dominate that part in a cell.", "known_error": "These weren't themselves checked against measurements. In 356 oxide cells both constants were a median 2% above those of a method in VASP, whose static constant erred by about 25% against measured oxides. That one was 1.6 to 1.8 times too high for five of nine films with much La or Zr, and only 0.4 to 0.6 of the four highest measured constants, those of Nb₂O₅, SrTa₂O₆, LaLuO₃ and a bismuth borate.", "electronic_dielectric_constant": 4.33, "static_dielectric_constant": 21.2, "mean_born_charges_e": {"In": 3.4, "O": -2.16, "Si": 3.38, "W": 6.07}}, "run_times": ["r²SCAN+rVV10 relaxation, perturbation theory with a field and Allen–Feldman sums in our DFT code (104 atoms): 625 s on 16 vCPUs (AMD EPYC)."]}